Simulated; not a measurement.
{"formula": "InUI6", "space_group": "C2/m", "property": "Bader charges", "method": {"name": "r²SCAN+rVV10, with Bader's analysis of the density", "program": "our DFT code", "known_error": "In our tests on over 100 crystals, our DFT code's and VASP's mean charges of an element differed by 0.01 e in the median, and by about 0.3 e at most, in perchlorates, where our DFT code's match a calculation with all the electrons."}, "notes": ["A Bader charge is not an oxidation state: in a salt it's usually smaller, and in an alloy it also counts how the atoms share the space.", "Our own script averages the atoms' charges, and gives any maximum of the density on a bond between two like atoms of a non-metal or metalloid to those atoms.", "Electrons between the atoms, as in an electride, count as an atom's unless the density has a maximum there.", "The values leave out spin–orbit coupling.", "The remaining notes are on the crystal's structure and ground state.", "A partly filled 5f shell has several states in r²SCAN, and a calculation can end in one that is up to 0.1 eV per atom above the lowest, with another gap and another ranking of the magnetic orders.", "The ground state's moments on uranium are the spins alone, without the orbital moments that spin–orbit coupling brings. The real moments on uranium, and their order, may be quite different, or they may vanish.", "r²SCAN+rVV10 can give a metal moments that are too large, or that the real one lacks, and can choose the wrong order."], "caution": "The crystal's structure or ground state is in some doubt; see the notes after the results.", "values": {"mean_charges_e": {"In": 1.15, "U": 1.9, "I": -0.51}, "mean_basin_volumes_Å3": {"In": 18.9, "U": 23.3, "I": 48.3}}, "structure": {"cell": {"a": 7.458, "b": 12.674, "c": 7.446, "beta": 108.46}, "sites": [["In", "2a", 0, 0, 0], ["U", "2d", 0, 0.5, 0.5], ["I", "4i", 0.2486, 0, 0.7501], ["I", "8j", 0.2658, 0.3337, 0.759]], "relaxed_in": "r²SCAN+rVV10", "starting_structure": "a calculated one from the Alexandria database"}, "ground_state": {"method": "r²SCAN+rVV10", "program": "our DFT code", "energy_above_hull_meV_per_atom": 89, "magnetic_order": "ferromagnetic", "kind_of_order_is_decided_in_this_method": false}, "notes_on_the_results": {"notes": ["The remaining notes are on the crystal's structure and ground state.", "The crystal's relaxation moved far from the starting structure.", "The magnetic order is undecided, since the lowest states are too close to rank with confidence.", "r²SCAN puts the filled 5f levels of uranium too high and the empty ones too low, which can close a gap, and then makes its magnetic order unreliable. Such salts are usually insulators, so the real crystal may well have a gap."]}, "run_times": {"this_property": ["Our DFT code, r²SCAN+rVV10 single point with Bader charges (8 atoms, 288 k-points, spin-polarised): 9.4 min on 16 vCPUs (Intel Xeon)."]}}